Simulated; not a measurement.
{"formula": "NiIr2Pt", "space_group": "I-4m2", "property": "electric field gradients and quadrupole couplings", "method": {"name": "r²SCAN", "program": "our DFT code", "known_error": "These runs use our DFT code's usual PAW data, as the ground state did."}, "notes": ["The gradients are for atoms at rest. Vzz is the tensor's principal value of largest size. A coupling is the size of eQVzz/h, for the isotope's tabulated quadrupole moment Q (Stone, IAEA, INDC(NDS)-0833, 2021). A site's number counts its element's sites in the structure's order.", "Spin–orbit coupling is left out, which can move the gradients at and beside Ir and Pt. In our tests it moved some heavy elements' by next to nothing, and Bi's in Bi₂Se₃ by over half.", "We haven't compared a gradient at Pt with measurement, so the known error doesn't cover it.", "The gradients are those of the magnetic state, whose order, uneven filling of the orbitals or slight distortion can give a site a gradient or an asymmetry that the structure's symmetry forbids. Where it makes a site's atoms differ, the largest is given. An NQR line leaves out the hyperfine field of that order, which would split it.", "The remaining notes are on the crystal's structure and ground state.", "r²SCAN can give a metal moments that are too large, or that the real one lacks, and can choose the wrong order."], "caution": "Some of these results are doubtful; see the notes after them.", "values": {"sites": {"Ni": {"Vzz_1e21_V_per_m2": -2.47, "asymmetry": 0.0, "isotope": "61Ni", "quadrupole_coupling_size_MHz": 9.68, "highest_NQR_line_MHz": 4.84}, "Ir1": {"Vzz_1e21_V_per_m2": -4.36, "asymmetry": 0.0, "Vzz_axis": "along c", "isotope": "191Ir", "quadrupole_coupling_size_MHz": 86.1, "highest_NQR_line_MHz": 43.0}, "Ir2": {"Vzz_1e21_V_per_m2": 3.08, "asymmetry": 0.0, "Vzz_axis": "along c", "isotope": "191Ir", "quadrupole_coupling_size_MHz": 60.8, "highest_NQR_line_MHz": 30.4}, "Pt": {"Vzz_1e21_V_per_m2": 4.34, "asymmetry": 0.0}}}, "structure": {"cell": {"a": 3.798, "c": 7.566}, "sites": [["Ni", "2a", 0, 0, 0], ["Ir", "2b", 0, 0, 0.5], ["Ir", "2c", 0, 0.5, 0.25], ["Pt", "2d", 0, 0.5, 0.75]], "relaxed_in": "r²SCAN", "starting_structure": "a calculated one from the Alexandria database"}, "ground_state": {"method": "r²SCAN", "program": "our DFT code", "energy_above_hull_meV_per_atom": 66, "magnetic_order": "ferromagnetic"}, "notes_on_the_results": {"notes": ["By Löwdin's projections in our DFT code, Ir1's d orbitals hold 7.90 electrons, and dxy + dx²−y² − (dxz + dyz)/2 − dz² is +0.08, with z along the axis of Vzz; Ir2's d orbitals hold 7.93 electrons, and dxy + dx²−y² − (dxz + dyz)/2 − dz² is +0.02, with z along the axis of Vzz. These counts move charge from anions to cations, so they compare only between sites with like neighbours, and to about 0.03 electron. A positive imbalance makes Vzz more positive, but uneven p orbitals, which aren't counted, often outweigh it.", "The gradient at Pt is what is left of large parts that cancel.", "The gradient at Ir1 and Ir2 is less sure than the known error says.", "The gradient at Ni is less sure than the known error says. In our repeats of gradients over 0.3 × 10²¹ V/m² that passed our other checks, our DFT code's and VASP's sizes differed by over a quarter at 17 of 48 sites of Ni, against 4% of the sites of most other elements.", "At Ni and Pt, a coarser mesh of k-points may change the gradient by up to a quarter, or by 0.04 × 10²¹ V/m² where it is small."]}, "run_times": {"this_property": ["Our DFT code, r²SCAN single point with electric field gradients (4 atoms, 18,000 k-points, spin-polarised): 2.6 min on 16 vCPUs (Intel Xeon).", "Our DFT code, r²SCAN single point with electric field gradients on a coarser k-mesh as a check (4 atoms, 7,776 k-points, spin-polarised): 2.5 min on 4 vCPUs (Intel Xeon).", "Our DFT code, r²SCAN single point (4 atoms, 4,800 k-points, spin-polarised): 3.1 min on 4 vCPUs (Intel Xeon).", "Together these used 64 vCPU-minutes."]}}